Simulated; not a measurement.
{"formula": "MgCd3O4", "space_group": "Pmmm", "property": "band gap", "method": {"name": "HSE06, without phonons or spin–orbit coupling, but for the values that name the coupling", "program": "dft", "known_error": "In our tests on 31 oxides and halides of Zn, Cd, Ga, In, Ge, Sn or Sb, HSE06's gap was nearly always narrower than the measured one, by 0.55 eV on average."}, "notes": ["Coordinates of k are in the reciprocal axes of the conventional cell."], "values": {"band_gap_eV": 1.28, "gap_type": "indirect", "valence_top_at": "zone-boundary point k = (0, 0.5, 0)", "conduction_bottom_at": "Γ", "least_direct_gap_eV": 1.42, "least_direct_gap_at": "Γ", "band_gap_with_spin_orbit_eV": 1.27}, "structure": {"cell": {"a": 3.233, "b": 4.614, "c": 6.56}, "sites": [["Mg", "1a", 0, 0, 0], ["Cd", "1c", 0, 0, 0.5], ["Cd", "2t", 0.5, 0.5, 0.2448], ["O", "1e", 0, 0.5, 0], ["O", "1g", 0, 0.5, 0.5], ["O", "2s", 0.5, 0, 0.2247]], "relaxed_in": "r²SCAN", "starting_structure": "a calculated one from the Open Quantum Materials Database"}, "ground_state": {"method": "r²SCAN", "program": "dft", "energy_above_hull_meV_per_atom": 66, "band_gap_eV": 0.48, "magnetic_order": "none"}, "notes_on_the_results": {"notes": ["The gap with spin–orbit coupling is HSE06's, less the 0.01 eV that the coupling takes from the gap in r²SCAN on this structure."]}, "run_times": {"this_property": ["HSE06 single point with band energies (8 atoms, 144 k-points, bands at 4 k-points): 14 s on 16 vCPUs (AMD EPYC).", "r²SCAN+SOC single point with band energies (8 atoms, 140 k-points, with a search for the band edges over many further k-points): 9 s on 16 vCPUs (AMD EPYC).", "Together these used 6.1 vCPU-minutes.", "Of these, the runs added for a study of the band edges with spin–orbit coupling (methods run: r²SCAN+SOC) used 2.4 vCPU-minutes.", "A calculation may also rest on runs that weren't added for it."]}}